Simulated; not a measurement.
{"series": "Wet etching by HCl, with 3 further water molecules: M(OH)₂(H₂O)–OSi(OH)₃", "what_changes": "the element M", "about": "These values are gathered from the members' own records, and the series may have further members that aren't given here. A pair of members is compared in the methods that have both. The methods disagree on it if two put it in opposite orders, each by more than any stated margin, and it's otherwise too close to tell if one is within that margin. Signs are counted likewise. A percentage is null where the mean size is within the margin. Agreement between methods doesn't show that they're right.", "quantities": [{"quantity": "the free-energy barrier at 25 °C, in kJ/mol, as the largest rise from the separate reactants, their complex or an intermediate", "methods_and_checks": ["Each cluster is a free molecule, whose name gives the bond that breaks after a dash, or as atoms 1 and 2 of its SMILES, and one step's rate isn't a film's etch rate. The functionals' values are def2-TZVPD single points by PySCF 2.15.1, in SMD water unless another continuum is named, on B3LYP-D4's structures, which a learned potential proposed, and with B3LYP-D4's vibrations. Any CCSD(T) is Psi4 1.11's DLPNO, with MP2's correction to the basis limit and ωB97M-V's solvation. The separate reactants are the cluster alone, and the etchant with its waters, each at 1 mol/L but for water, which is pure. Every method's barrier is along the path whose top is the lowest found by ωB97M-V, though it may start from a minimum beside that path, and every method's highest free energy is on that same path, which needn't be the lowest by the other methods. These calculations missed their check against measurements. ωB97M-V's barriers are 13 kJ/mol (17%) off on average for molecules in water, and order 49 of 53 clearly different pairs rightly, but its differences are about as far off as the measured ones are large. Against films' etch rates it's 27 kJ/mol (30%) off for Si, Ge and their compounds, and 44 (54%) too low for metals' oxides. It orders only 24 of 35 clear pairs of films rightly, and wrongly makes nitride faster than silica in dilute HF, and Ge slower than Si in H₂O₂.", "A metal starts with at most four neighbours here, fewer than it has in many solids, and so may react far more easily than its film. Its levels include its uptake of water, which is taken to be fast, so they aren't like for like with a nonmetal's. It can take up only the case's own few waters, which it shares with any second metal, so it may still have too few.", "The etchant's parts start together, and the cost of bringing them together from a dilute bath is left out."], "members": [{"member": "Al(OH)₂(H₂O)–OSi(OH)₃", "note": "Binding first. Its zero leaves out the coming together of Cl⁻ and H₃O⁺ from a dilute bath, whose free energy is +22 kJ/mol by ωB97M-V at 1 mol/L, from three waters round each.", "ωB97M-V": 60.3, "PBE0-D3(BJ)": 50.4, "r²SCAN-D4": 56.4, "LC-ωPBE-D3(BJ)": 57.8, "CCSD(T)": 61.6, "ωB97M-V in C-PCM": 57.1}, {"member": "Ga(OH)₂(H₂O)–OSi(OH)₃", "note": "Binding first. Its zero leaves out the coming together of Cl⁻ and H₃O⁺ from a dilute bath, whose free energy is +22 kJ/mol by ωB97M-V at 1 mol/L, from three waters round each.", "ωB97M-V": 30.2, "PBE0-D3(BJ)": 34.3, "r²SCAN-D4": 30.4, "LC-ωPBE-D3(BJ)": 31.4, "ωB97M-V in C-PCM": 29.8}, {"member": "In(OH)₂(H₂O)–OSi(OH)₃", "note": "Binding first. Its zero leaves out the coming together of Cl⁻ and H₃O⁺ from a dilute bath, whose free energy is +22 kJ/mol by ωB97M-V at 1 mol/L, from three waters round each.", "ωB97M-V": 31.5, "PBE0-D3(BJ)": 23.8, "r²SCAN-D4": 25.8, "LC-ωPBE-D3(BJ)": 28.9, "ωB97M-V in C-PCM": 29.1}, {"member": "Sc(OH)₂(H₂O)–OSi(OH)₃", "note": "Binding first. Its zero leaves out the coming together of Cl⁻ and H₃O⁺ from a dilute bath, whose free energy is +22 kJ/mol by ωB97M-V at 1 mol/L, from three waters round each.", "ωB97M-V": 59.7, "PBE0-D3(BJ)": 50.1, "r²SCAN-D4": 50.9, "LC-ωPBE-D3(BJ)": 53.5, "ωB97M-V in C-PCM": 61.6}, {"member": "Y(OH)₂(H₂O)–OSi(OH)₃", "note": "Binding first. Its zero leaves out the coming together of Cl⁻ and H₃O⁺ from a dilute bath, whose free energy is +22 kJ/mol by ωB97M-V at 1 mol/L, from three waters round each.", "ωB97M-V": 39.2, "PBE0-D3(BJ)": 36.6, "r²SCAN-D4": 32.7, "LC-ωPBE-D3(BJ)": 35.9, "ωB97M-V in C-PCM": 36.7}], "agreement": {"margin": 4.0, "all methods": {"on_each_member's_sign": {"agree": 5, "disagree": 0}, "on_each_pair's_order": {"agree": 7, "disagree": 1, "too_close_to_tell": 2}}, "PBE0-D3(BJ) against ωB97M-V": {"on_each_member's_sign": {"agree": 5, "disagree": 0}, "on_each_pair's_order": {"agree": 7, "disagree": 0, "too_close_to_tell": 3}, "mean_difference": -5.14, "mean_absolute_difference_as_percent_of_the_mean_size": 15.3, "mean_absolute_difference_in_changes_between_members_as_percent_of_their_mean_size": 39.6}, "r²SCAN-D4 against ωB97M-V": {"on_each_member's_sign": {"agree": 5, "disagree": 0}, "on_each_pair's_order": {"agree": 7, "disagree": 0, "too_close_to_tell": 3}, "mean_difference": -4.94, "mean_absolute_difference_as_percent_of_the_mean_size": 11.4, "mean_absolute_difference_in_changes_between_members_as_percent_of_their_mean_size": 23.3}, "LC-ωPBE-D3(BJ) against ωB97M-V": {"on_each_member's_sign": {"agree": 5, "disagree": 0}, "on_each_pair's_order": {"agree": 8, "disagree": 0, "too_close_to_tell": 2}, "mean_difference": -2.68, "mean_absolute_difference_as_percent_of_the_mean_size": 7.2, "mean_absolute_difference_in_changes_between_members_as_percent_of_their_mean_size": 17.6}, "ωB97M-V in C-PCM against ωB97M-V": {"on_each_member's_sign": {"agree": 5, "disagree": 0}, "on_each_pair's_order": {"agree": 8, "disagree": 0, "too_close_to_tell": 2}, "mean_difference": -1.32, "mean_absolute_difference_as_percent_of_the_mean_size": 4.7, "mean_absolute_difference_in_changes_between_members_as_percent_of_their_mean_size": 13.9}}}, {"quantity": "the path's highest free energy above the separate reactants at 25 °C, in kJ/mol", "methods_and_checks": ["Each cluster is a free molecule, whose name gives the bond that breaks after a dash, or as atoms 1 and 2 of its SMILES, and one step's rate isn't a film's etch rate. The functionals' values are def2-TZVPD single points by PySCF 2.15.1, in SMD water unless another continuum is named, on B3LYP-D4's structures, which a learned potential proposed, and with B3LYP-D4's vibrations. Any CCSD(T) is Psi4 1.11's DLPNO, with MP2's correction to the basis limit and ωB97M-V's solvation. The separate reactants are the cluster alone, and the etchant with its waters, each at 1 mol/L but for water, which is pure. Every method's barrier is along the path whose top is the lowest found by ωB97M-V, though it may start from a minimum beside that path, and every method's highest free energy is on that same path, which needn't be the lowest by the other methods. These calculations missed their check against measurements. ωB97M-V's barriers are 13 kJ/mol (17%) off on average for molecules in water, and order 49 of 53 clearly different pairs rightly, but its differences are about as far off as the measured ones are large. Against films' etch rates it's 27 kJ/mol (30%) off for Si, Ge and their compounds, and 44 (54%) too low for metals' oxides. It orders only 24 of 35 clear pairs of films rightly, and wrongly makes nitride faster than silica in dilute HF, and Ge slower than Si in H₂O₂.", "A metal starts with at most four neighbours here, fewer than it has in many solids, and so may react far more easily than its film. Its levels include its uptake of water, which is taken to be fast, so they aren't like for like with a nonmetal's. It can take up only the case's own few waters, which it shares with any second metal, so it may still have too few.", "The etchant's parts start together, and the cost of bringing them together from a dilute bath is left out."], "members": [{"member": "Al(OH)₂(H₂O)–OSi(OH)₃", "ωB97M-V": 12.3, "PBE0-D3(BJ)": 15.1, "r²SCAN-D4": 13.1, "LC-ωPBE-D3(BJ)": 14.8, "CCSD(T)": 15.4, "ωB97M-V in C-PCM": 1.4}, {"member": "Ga(OH)₂(H₂O)–OSi(OH)₃", "ωB97M-V": -20.3, "PBE0-D3(BJ)": -20.8, "r²SCAN-D4": -21.9, "LC-ωPBE-D3(BJ)": -18.5, "ωB97M-V in C-PCM": -29.7}, {"member": "In(OH)₂(H₂O)–OSi(OH)₃", "ωB97M-V": -61.6, "PBE0-D3(BJ)": -42.9, "r²SCAN-D4": -59.2, "LC-ωPBE-D3(BJ)": -49.4, "ωB97M-V in C-PCM": -80.3}, {"member": "Sc(OH)₂(H₂O)–OSi(OH)₃", "ωB97M-V": -44.9, "PBE0-D3(BJ)": -38.4, "r²SCAN-D4": -43.4, "LC-ωPBE-D3(BJ)": -41.3, "ωB97M-V in C-PCM": -57.1}, {"member": "Y(OH)₂(H₂O)–OSi(OH)₃", "ωB97M-V": -73.1, "PBE0-D3(BJ)": -60.0, "r²SCAN-D4": -68.7, "LC-ωPBE-D3(BJ)": -68.5, "ωB97M-V in C-PCM": -117.8}], "agreement": {"margin": 4.0, "all methods": {"on_each_member's_sign": {"agree": 4, "disagree": 0, "too_close_to_tell": 1}, "on_each_pair's_order": {"agree": 10, "disagree": 0}}, "PBE0-D3(BJ) against ωB97M-V": {"on_each_member's_sign": {"agree": 5, "disagree": 0}, "on_each_pair's_order": {"agree": 10, "disagree": 0}, "mean_difference": 8.12, "mean_absolute_difference_as_percent_of_the_mean_size": 19.6, "mean_absolute_difference_in_changes_between_members_as_percent_of_their_mean_size": 23.0}, "r²SCAN-D4 against ωB97M-V": {"on_each_member's_sign": {"agree": 5, "disagree": 0}, "on_each_pair's_order": {"agree": 10, "disagree": 0}, "mean_difference": 1.5, "mean_absolute_difference_as_percent_of_the_mean_size": 5.0, "mean_absolute_difference_in_changes_between_members_as_percent_of_their_mean_size": 6.4}, "LC-ωPBE-D3(BJ) against ωB97M-V": {"on_each_member's_sign": {"agree": 5, "disagree": 0}, "on_each_pair's_order": {"agree": 10, "disagree": 0}, "mean_difference": 4.94, "mean_absolute_difference_as_percent_of_the_mean_size": 11.6, "mean_absolute_difference_in_changes_between_members_as_percent_of_their_mean_size": 10.8}, "ωB97M-V in C-PCM against ωB97M-V": {"on_each_member's_sign": {"agree": 4, "disagree": 0, "too_close_to_tell": 1}, "on_each_pair's_order": {"agree": 10, "disagree": 0}, "mean_difference": -19.2, "mean_absolute_difference_as_percent_of_the_mean_size": 45.2, "mean_absolute_difference_in_changes_between_members_as_percent_of_their_mean_size": 37.0}}}, {"quantity": "the free energy of the whole reaction with the neutral reagent, between separate molecules with no explicit water at 25 °C, in kJ/mol", "methods_and_checks": ["Each cluster is a free molecule, whose name gives the bond that breaks after a dash, or as atoms 1 and 2 of its SMILES, and one step's rate isn't a film's etch rate. The functionals' values are def2-TZVPD single points by PySCF 2.15.1, in SMD water unless another continuum is named, on B3LYP-D4's structures, which a learned potential proposed, and with B3LYP-D4's vibrations. Any CCSD(T) is Psi4 1.11's DLPNO, with MP2's correction to the basis limit and ωB97M-V's solvation. The separate reactants are the cluster alone, and the etchant with its waters, each at 1 mol/L but for water, which is pure.", "Against eight measured equilibria, ωB97M-V's net reactions are 28 kJ/mol (109%) too favourable for the four in which HF replaces a borate's OH, and 6 (47%) off on average for the rest."], "members": [{"member": "Al(OH)₂(H₂O)–OSi(OH)₃", "ωB97M-V": -21.6, "PBE0-D3(BJ)": -23.4, "r²SCAN-D4": -20.1, "LC-ωPBE-D3(BJ)": -21.4, "CCSD(T)": -20.6, "ωB97M-V in C-PCM": -11.7}, {"member": "Ga(OH)₂(H₂O)–OSi(OH)₃", "ωB97M-V": -53.7, "PBE0-D3(BJ)": -55.8, "r²SCAN-D4": -52.5, "LC-ωPBE-D3(BJ)": -51.0, "CCSD(T)": -52.5, "ωB97M-V in C-PCM": -45.1}, {"member": "In(OH)₂(H₂O)–OSi(OH)₃", "ωB97M-V": -77.6, "PBE0-D3(BJ)": -80.3, "r²SCAN-D4": -77.4, "LC-ωPBE-D3(BJ)": -74.0, "CCSD(T)": -75.3, "ωB97M-V in C-PCM": -71.3}, {"member": "Sc(OH)₂(H₂O)–OSi(OH)₃", "ωB97M-V": -52.0, "PBE0-D3(BJ)": -53.0, "r²SCAN-D4": -52.8, "LC-ωPBE-D3(BJ)": -49.2, "CCSD(T)": -51.2, "ωB97M-V in C-PCM": -46.6}, {"member": "Y(OH)₂(H₂O)–OSi(OH)₃", "ωB97M-V": -60.7, "PBE0-D3(BJ)": -61.1, "r²SCAN-D4": -59.0, "LC-ωPBE-D3(BJ)": -57.7, "CCSD(T)": -60.0, "ωB97M-V in C-PCM": -66.2}], "agreement": {"margin": 4.0, "all methods": {"on_each_member's_sign": {"agree": 5, "disagree": 0}, "on_each_pair's_order": {"agree": 9, "disagree": 0, "too_close_to_tell": 1}}, "PBE0-D3(BJ) against ωB97M-V": {"on_each_member's_sign": {"agree": 5, "disagree": 0}, "on_each_pair's_order": {"agree": 9, "disagree": 0, "too_close_to_tell": 1}, "mean_difference": -1.6, "mean_absolute_difference_as_percent_of_the_mean_size": 3.0, "mean_absolute_difference_in_changes_between_members_as_percent_of_their_mean_size": 4.7}, "r²SCAN-D4 against ωB97M-V": {"on_each_member's_sign": {"agree": 5, "disagree": 0}, "on_each_pair's_order": {"agree": 9, "disagree": 0, "too_close_to_tell": 1}, "mean_difference": 0.76, "mean_absolute_difference_as_percent_of_the_mean_size": 2.0, "mean_absolute_difference_in_changes_between_members_as_percent_of_their_mean_size": 5.2}, "LC-ωPBE-D3(BJ) against ωB97M-V": {"on_each_member's_sign": {"agree": 5, "disagree": 0}, "on_each_pair's_order": {"agree": 9, "disagree": 0, "too_close_to_tell": 1}, "mean_difference": 2.46, "mean_absolute_difference_as_percent_of_the_mean_size": 4.6, "mean_absolute_difference_in_changes_between_members_as_percent_of_their_mean_size": 5.9}, "CCSD(T) against ωB97M-V": {"on_each_member's_sign": {"agree": 5, "disagree": 0}, "on_each_pair's_order": {"agree": 9, "disagree": 0, "too_close_to_tell": 1}, "mean_difference": 1.2, "mean_absolute_difference_as_percent_of_the_mean_size": 2.3, "mean_absolute_difference_in_changes_between_members_as_percent_of_their_mean_size": 3.0}, "ωB97M-V in C-PCM against ωB97M-V": {"on_each_member's_sign": {"agree": 5, "disagree": 0}, "on_each_pair's_order": {"agree": 9, "disagree": 0, "too_close_to_tell": 1}, "mean_difference": 4.94, "mean_absolute_difference_as_percent_of_the_mean_size": 13.4, "mean_absolute_difference_in_changes_between_members_as_percent_of_their_mean_size": 28.2}}}]}